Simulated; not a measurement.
{"formula": "GdTe3", "space_group": "Cmcm", "property": "band gap", "method": {"name": "HSE06, without phonons or spin–orbit coupling", "program": "dft", "known_error": "In our tests HSE06 left no gap in two magnets that are measured to have one of about 1 eV or more."}, "notes": ["The calculation keeps the crystal's symmetry, so it could miss a gap that needs orbitals or charges to order, or atoms to pair."], "caution": "The crystal's structure or ground state is in some doubt; see the notes after the results.", "structure": {"cell": {"a": 4.293, "b": 25.854, "c": 4.368}, "sites": [["Gd", "4c", 0, 0.17, 0.25], ["Te", "4c", 0, 0.2946, 0.25], ["Te", "4c", 0, 0.5725, 0.25], ["Te", "4c", 0, 0.9273, 0.25]], "relaxed_in": "r²SCAN+rVV10", "starting_structure": "a calculated one from the Open Quantum Materials Database"}, "values": {"band_gap_eV": 0.0}, "ground_state": {"method": "r²SCAN+rVV10", "program": "dft", "energy_above_hull_meV_per_atom": 0, "band_gap_eV": 0.0, "band_gap_with_spin_orbit_eV": 0.0, "magnetic_order": "antiferromagnetic"}, "notes_on_the_results": {"notes": ["The remaining notes are on the crystal's structure and ground state.", "r²SCAN+rVV10 can choose the wrong magnetic order in a metal."]}, "run_times": {"this_property": ["HSE06 single point with band energies, 2 runs (16 atoms, 32 k-points, bands at 10 k-points, spin-polarised): 14 min each on 32 vCPUs (AMD EPYC).", "PBEsol+U single point, 2 runs (16 atoms, 6 k-points, spin-polarised): 10 to 12 s each on 4 vCPUs (AMD EPYC).", "PBEsol+U search for the lowest filling of the orbitals (16 atoms, 6 k-points, spin-polarised, light settings): 52 s on 4 vCPUs (AMD EPYC).", "HSE06 single point with band energies, with its SCF unconverged (16 atoms, 32 k-points, bands at 10 k-points, spin-polarised): 3.6 min on 32 vCPUs (AMD EPYC).", "Together these used 17 vCPU-hours."]}}